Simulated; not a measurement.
{"formula": "Zn2SiO4", "space_group": "I-42d", "property": "core-level binding energy in X-ray photoemission", "of": {"line": "O 1s"}, "method": {"name": "HSE06 without the valence electrons' spin–orbit coupling, with a core electron taken out of one atom in a supercell of 56 atoms, and the valence electrons relaxed (ΔSCF)", "program": "dft", "known_error": "In our tests without moments, this calculation in HSE06 missed 25 measured lines of B to Ti by 0.45 eV on average, mostly on the low side."}, "notes": ["The hole leaves the supercell charged. The DFT code adds 0.75 eV for its periodic images, with the electrons' permittivity of 3.2 that it gives in r²SCAN.", "Counted from the valence band's top, an energy tells as much of that top as of the atom's charge, and a spectrum that is counted from the Fermi level would lie higher.", "The energies are the calculation's own, with no measured line to set their scale. In the supercell, the DFT code's search for a lower state of the electrons was off. Satellites, vibrations and surfaces are left out.", "The remaining notes are on the crystal's structure and ground state.", "The measured crystal that matches it was made under high pressure, and may be only metastable at normal pressure.", "A real form can lie above another if it is made at high pressure or temperature. DFT can also misrank two forms, as r²SCAN puts rutile above anatase, and hcp Co above bcc.", "The gap in r²SCAN is typically 20 to 30% too narrow, by our tests."], "caution": "The crystal's structure or ground state is in some doubt; see the notes after the results.", "structure": {"cell": {"a": 7.013, "c": 6.442}, "sites": [["Zn", "8d", 0.3438, 0.25, 0.125], ["Si", "4a", 0, 0, 0], ["O", "16e", 0.0151, 0.693, 0.3921]], "relaxed_in": "r²SCAN", "starting_structure": "a measured one from the Crystallography Open Database"}, "values": {"binding_energy_from_the_valence_band_top_eV": 527.33, "counted_from": "the valence band's top"}, "ground_state": {"method": "r²SCAN", "program": "dft", "energy_above_hull_meV_per_atom": 15, "magnetic_order": "none"}, "notes_on_the_results": {"notes": ["The same calculation in plain r²SCAN gives 528.97 eV. Part of that difference is the core's own, and alike in all of the element's crystals.", "The remaining notes are on the crystal's structure and ground state.", "The crystal lies 15 meV per atom above another structure of this formula, a measured one (COD 9007627) in space group R-3."]}, "run_times": {"this_property": ["HSE06 single point (14 atoms, 32 k-points): 13 s on 16 vCPUs (AMD EPYC).", "r²SCAN DFPT permittivity and Born charges with their ground state (14 atoms, 4×4×4 k-mesh, 4×4×4 k-mesh for the field's response in a reduced basis): 62 s on 16 vCPUs (Intel Xeon).", "pydefect, image-charge correction: 2 s on 4 vCPUs (AMD EPYC).", "HSE06 ΔSCF core-level binding energy from a ground state and a spin-polarised core-hole run (56 atoms, 2×2×2 k-mesh): 6.8 min on 32 vCPUs (AMD EPYC).", "r²SCAN single point (14 atoms, 32 k-points): 2 s on 4 vCPUs (AMD EPYC).", "r²SCAN ΔSCF core-level binding energy from a ground state and a spin-polarised core-hole run (56 atoms, 2×2×2 k-mesh): 31 s on 16 vCPUs (AMD EPYC).", "Together these used 4.1 vCPU-hours."]}}